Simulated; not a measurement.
{"formula": "Ba3Fe10SnO20", "space_group": "C2/m", "property": "refractive index and optical absorption", "method": {"name": "r²SCAN+U by independent particles, moved to HSE06's gap, without excitons, local fields, phonons or spin–orbit coupling", "program": "dft", "known_error": "We have no test on magnets, and in our tests on 54 other crystals with direct gaps over 1.2 eV, it missed the refractive index measured below the gap by 3% on average."}, "notes": ["In a magnet one shift for all transitions is crude, and those within an ion's own shell, which colour many such crystals, are missing.", "The onsets share the error of HSE06's gap. In our tests on 44 magnetic insulators of 3d metals, HSE06 missed the measured gap, mostly an edge of absorption, by 0.7 eV on average, and was usually too wide.", "The remaining notes are on the crystal's structure and ground state.", "In our tests on oxides, the gap in r²SCAN with a U missed measured ones by 0.5 eV on average, and was about as often too wide as too narrow.", "r²SCAN+U can choose the wrong magnetic order, or give one to a crystal that really has none."], "structure": {"cell": {"a": 16.153, "b": 11.904, "c": 5.256, "beta": 107.84}, "sites": [["Ba", "2a", 0, 0, 0], ["Ba", "4i", 0.28, 0, 0.2674], ["Fe", "4h", 0, 0.3635, 0.5], ["Fe", "8j", 0.1386, 0.2834, 0.166], ["Fe", "8j", 0.1443, 0.1375, 0.6576], ["Sn", "2b", 0, 0.5, 0], ["O", "4i", 0.0988, 0, 0.5167], ["O", "4i", 0.4351, 0, 0.6055], ["O", "8j", 0.0741, 0.3782, 0.8863], ["O", "8j", 0.0833, 0.2548, 0.4279], ["O", "8j", 0.1416, 0.1426, 0.0104], ["O", "8j", 0.24, 0.3607, 0.3252]], "relaxed_in": "r²SCAN+U (U = 2.5 eV on Fe)", "starting_structure": "a calculated one from the Materials Project"}, "values": {"refractive_index_at_long_wavelengths": 2.0, "electronic_permittivity": 4.0, "refractive_index_at_589_nm": 2.07, "refractive_index_at_589_nm_by_polarisation": {"at 24° from a": 2.06, "along b": 2.06, "at 42° from c": 2.09}, "birefringence_at_long_wavelengths": 0.031, "birefringence_at_589_nm": 0.035, "abbe_number": 19, "onset_of_direct_absorption_at_1_per_μm_eV": 3.95, "onset_above_band_gap_eV": 0.15, "onset_of_direct_absorption_at_10_per_μm_eV": 4.29, "direct_absorption_at_589_nm_per_μm": 0, "efficiency_of_an_ideal_solar_cell_0.5_μm_thick_by_direct_absorption_percent": 0.1}, "ground_state": {"method": "r²SCAN+U", "program": "dft", "energy_above_hull_meV_per_atom": 15, "magnetic_order": "antiferromagnetic"}, "notes_on_the_results": {"notes": ["Every transition is moved up by 1.02 eV, which makes the least direct gap 3.80 eV, as in HSE06. That is also its band gap, to within 0.02 eV.", "The transition across r²SCAN+U's least direct gap is forbidden or nearly so: its Kane energy 2|p|²/m is under 0.01 eV. The first transition at that point whose mean Kane energy is 1 eV or more lies 0.96 eV higher.", "The polarisations' onsets lie close together: their spread, from where one reaches 1 per μm to where all do, is 0.04 eV.", "Up to 11 eV, the mean ε₂, smoothed by 0.1 eV, has a peak of 5.4 at 5.3 eV."]}, "run_times": {"this_property": ["HSE06 single point with band energies (68 atoms, 6 k-points, bands at 1 k-point, spin-polarised): 1.8 min on 32 vCPUs (AMD EPYC).", "r²SCAN+U single point with independent-particle optics (68 atoms, 48 k-points, 24-point k-mesh for the optics, 658 bands, k·p interpolation between the k-points, spin-polarised): 7.8 min on 16 vCPUs (AMD EPYC).", "r²SCAN+U single point with independent-particle optics (68 atoms, 48 k-points, 1 k-point for the optics, 236 empty bands, spin-polarised): 11 min on 16 vCPUs (AMD EPYC).", "Together these used 5.9 vCPU-hours."]}}